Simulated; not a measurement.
{"material": "amorphous Hf₀.₈Mg₀.₂O₁.₁N₀.₄₇ on GaN", "family": "amorphous insulators on GaN and silicon carbide", "design": {"channel": "GaN", "host": "Hf", "guest": "Mg", "share": 0.2, "nitrogen": 0.3}, "what": "band alignment of amorphous Hf₀.₈Mg₀.₂O₁.₁N₀.₄₇ on GaN(0001)", "method": "The line-up is the mean of 10 stacks in r²SCAN, and the insulator's edges are the median of 6 vibrating cells in dielectric-dependent PBE0. All were quenched with the learned potential PET-MAD. The channel's edges are HSE06's, with spin–orbit coupling. The code is our DFT code, but for the channel's lattice and spin–orbit shift and the permittivity, which are VASP's. The interfaces are abrupt, with no interlayer. A stack has a gap if r²SCAN gives it over 0.3 eV at its one k-point. The others are averaged in, and the barriers are unsound if they are the majority. The optical permittivity is from r²SCAN in VASP.", "check_against_measurements": {"summary": "Barriers for holes were compared with 18 photoemission values from three groups, mostly of simple oxides on GaN. A change of insulator within one group's values was 0.63 eV off, against 1.03 eV for predicting no change, but among the metal oxides alone it was hardly better than predicting no change. Barriers for electrons failed the same check (1.6 eV off, no better than no change), and oxynitrides, the interface's own dipole and the other properties are unchecked.", "properties": {"barrier for holes": {"bar": "missed, with an error in a change of 0.63 eV, where 0.5 was allowed and predicting no change gives 1.03", "least_change_taken_as_resolved": "0.65 eV"}}, "failed": {"barrier for electrons": "an error in a change of 1.63 eV, against a bar of 0.50 and 1.60 for predicting no change"}}, "known_limit": "Against 12 measured cases on GaN and SiC, ten of this method's conduction edges were within about 0.8 eV, as often high as low. MgO's was about 3 eV too low, and that of an oxide of Al and Ti 1.5 eV too high. So a change in the barrier for electrons between insulators was no better than predicting none.", "caveats": ["By our own rule, a cell is partly crystallised if its cations' strongest Bragg peak is over half a perfect crystal's. Glassy ones have 0.15 to 0.4 of it, and some lie between.", "The hybrid's gaps of these glasses can miss those of real films by about 2 eV either way. Silica's is 9.9 eV against a measured 8.9 (Afanas'ev and Stesmans, 2000), and MgO's barriers on GaN are 2.3 eV for holes and 0.1 for electrons, against a measured 1.2 and 2.8 (Supardan and colleagues, 2019)."], "against_photoemission": "This very pair wasn't compared. In the check's HfO₂ on GaN, the barrier for holes is 0.31 eV above the median of 2 series of measurements (whose values span 1.3 eV). Nitrogen moves the valence edge, and this design may miss by another amount.", "percent_of_stacks_with_a_gap": 100.0, "channel_gap_ev": 3.154, "values": {"electron_barrier_ev": 1.29, "hole_barrier_ev": 0.04, "insulator_gap_ev": 4.484, "density_g_cm3": 8.526, "optical_permittivity": 4.753}, "standard_errors_of_sampling": {"electron_barrier_ev": 0.128, "hole_barrier_ev": 0.124, "insulator_gap_ev": 0.097, "density_g_cm3": 0.062, "optical_permittivity": 0.039}, "partly_crystallised_but_counted_with_the_rest": {"stacks": "0 of 10", "cells_of_the_glass": "0 of 6"}, "definitions": "The barrier for holes is the channel's valence edge less the insulator's, and that for electrons is the insulator's conduction edge less the channel's. By our own rule, the glass's valence edge passes over one filled level for every 20 anions, which in oxides usually puts it 0.2 to 0.7 eV under the highest, and with nitrogen can put it further. Its conduction edge passes over up to as many empty levels that are spread over fewer than ten atoms.", "run_times": ["r²SCAN and HSE06 on the channel's crystal in our DFT code (4 atoms): 11 s on 16 vCPUs (Intel Xeon).", "melt, quench and vibrations of the glass with PET-MAD, 6 runs (103 atoms): 2,665 to 5,043 s each on 4 vCPUs (AMD EPYC).", "r²SCAN relaxation of the glass in our DFT code, 6 runs (103 atoms): 160 to 564 s each on 16 vCPUs (AMD EPYC, Intel Xeon).", "levels of the glass in our DFT code, once with HSE06 and twice with dielectric-dependent PBE0, 6 runs (103 atoms): 505 to 885 s each on 16 vCPUs (AMD EPYC, Intel Xeon).", "melt and quench of the insulator on the channel with PET-MAD, 10 runs (291 atoms): 1,194 to 2,089 s each on 16 vCPUs (AMD EPYC).", "r²SCAN relaxation of the stack in our DFT code, 10 runs (381 atoms): 440 to 851 s each on 16 vCPUs (AMD EPYC, Intel Xeon)."]}